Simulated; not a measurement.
{"formula": "CaCoIrP2", "space_group": "I-4m2", "property": "Bader charges", "method": {"name": "r²SCAN, with Bader's analysis of the density", "program": "our DFT code", "known_error": "In our tests on over 100 crystals, our DFT code's and VASP's mean charges of an element differed by 0.01 e in the median, and by about 0.3 e at most, in perchlorates, where our DFT code's match a calculation with all the electrons."}, "notes": ["A Bader charge is not an oxidation state: in a salt it's usually smaller, and in an alloy it also counts how the atoms share the space.", "Our own script averages the atoms' charges, and gives any maximum of the density on a bond between two like atoms of a non-metal or metalloid to those atoms.", "Electrons between the atoms, as in an electride, count as an atom's unless the density has a maximum there.", "The values leave out spin–orbit coupling.", "The remaining notes are on the crystal's structure and ground state.", "r²SCAN puts the magnetic metals Cr, Fe and Co too low in energy beside many of their compounds, so one that has been made can seem unstable, most of all where that element is among its competing phases.", "r²SCAN can give a metal moments that are too large, or that the real one lacks, and can choose the wrong order."], "structure": {"cell": {"a": 3.967, "c": 9.635}, "sites": [["Ca", "2a", 0, 0, 0], ["Co", "2c", 0, 0.5, 0.25], ["Ir", "2d", 0, 0.5, 0.75], ["P", "4e", 0, 0, 0.3746]], "relaxed_in": "r²SCAN", "starting_structure": "a calculated one from the Alexandria database"}, "values": {"mean_charges_e": {"Ca": 1.39, "Co": 0.22, "Ir": -0.69, "P": -0.46}, "mean_basin_volumes_Å3": {"Ca": 12.1, "Co": 11.8, "Ir": 19.1, "P": 16.4}}, "ground_state": {"method": "r²SCAN", "program": "our DFT code", "energy_above_hull_meV_per_atom": 80, "magnetic_order": "antiferromagnetic"}, "run_times": {"this_property": ["Our DFT code, r²SCAN single point with Bader charges (10 atoms, 600 k-points, spin-polarised): 70 s on 16 vCPUs (Intel Xeon)."]}}